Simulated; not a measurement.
{"formula": "YNb3S6", "space_group": "P6_3/mcm", "property": "spin–orbit splittings at the band edges", "method": {"name": "r²SCAN with spin–orbit coupling", "program": "dft", "known_error": "In our tests on 11 semiconductors with no atom heavier than tellurium, r²SCAN's split-off energies were typically 5% under the measured ones (in Carrier and Wei, arXiv:cond-mat/0403409), while its gaps are usually too narrow, and its spin splittings have had only one test against measurement (Sakano et al., arXiv:1205.3005)."}, "notes": ["The bands, and so the gap, were made self-consistent with spin–orbit coupling, with no atom moved.", "The crystal has an inversion, which with time reversal keeps every level twofold, so no band's spins are split."], "caution": "Some of these results are doubtful; see the notes after them.", "structure": {"cell": {"a": 5.821, "c": 13.78}, "sites": [["Y", "2b", 0, 0, 0], ["Nb", "2a", 0, 0, 0.25], ["Nb", "4c", "1/3", "2/3", 0.25], ["S", "12k", 0.3374, 0, 0.136]], "relaxed_in": "r²SCAN", "starting_structure": "a guess, made by putting other elements into another crystal's structure, and relaxing or resizing it with learned potentials"}, "values": {"r²SCAN_gap_without_the_coupling_eV": 0.52, "r²SCAN_gap_with_the_coupling_eV": 0.52, "valence_top_at": "Γ", "conduction_bottom_at": "M", "valence_spin_splitting_meV": 0, "valence_spin_splitting_coefficient_α_eV_Å": 0, "conduction_spin_splitting_meV": 0, "conduction_spin_splitting_coefficient_α_eV_Å": 0}, "ground_state": {"method": "r²SCAN", "program": "dft", "energy_above_hull_meV_per_atom": 0, "magnetic_order": "none"}, "notes_on_the_results": {"notes": ["Without the coupling, the valence edge at Γ has three levels within 247 meV. With it, the second pair of levels there lies 195 meV lower than the first, and the third 300 meV lower. The closest fit to one threefold level has a split-off energy of 128 meV. That doesn't count as a value, since without the coupling another level lies only 188 meV beyond them, and may be among those pairs.", "Without the coupling, the conduction edge isn't a threefold level that lies clear of the other bands, so it gets no split-off energy.", "The remaining notes are on the crystal's structure and ground state.", "At its size, the gap in r²SCAN is typically 20 to 40% too narrow, by our tests, and can be under half the real one."]}, "run_times": {"this_property": ["r²SCAN+SOC single point with band energies (20 atoms, 50 k-points, with a search for the band edges over many further k-points): 17 s on 16 vCPUs (AMD EPYC)."]}}